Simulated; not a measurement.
{"formula": "SrCo3(P2O7)2", "space_group": "P2_1/c", "property": "surface energy and band edges", "of": {"face": "(0 1 0)", "termination": "O (out of CoO3), with PO at 1.30 Å, O at 1.53 Å, CoO2 (out of CoO3) at 1.95 Å and O at 2.31 Å beneath it as cut"}, "method": {"name": "r²SCAN+U (U = 2.3 eV on Co) on a slab", "program": "dft"}, "notes": ["The cut isn't flat, but goes round some atoms.", "The cut breaks 9.1 Co–O (2.08 to 2.23 Å) and 6.0 Sr–O (2.57 to 2.67 Å) bonds per nm², for the two new faces together.", "In the slab, the orbitals that have a U started from the crystal's own filling. The free atoms were slightly shaken. The outer ions' other fillings weren't searched, and one may lie lower.", "The slab is bare and stoichiometric. A learned potential (PET-OMat) chose its cut and starting positions, from which r²SCAN+U relaxed it.", "The remaining notes are on the crystal's structure and ground state.", "In our tests on oxides, the gap in r²SCAN with a U missed measured ones by 0.5 eV on average, and was about as often too wide as too narrow.", "r²SCAN+U can choose the wrong magnetic order, or give one to a crystal that really has none."], "caution": "Some of these results are doubtful; see the notes after them.", "structure": {"cell": {"a": 7.483, "b": 7.739, "c": 9.539, "beta": 112.11}, "sites": [["Sr", "2a", 0, 0, 0], ["Co", "2b", 0.5, 0, 0], ["Co", "4e", 0.3137, 0.1257, 0.4731], ["P", "4e", 0.1037, 0.0571, 0.7022], ["P", "4e", 0.3889, 0.704, 0.1941], ["O", "4e", 0.098, 0.5164, 0.8051], ["O", "4e", 0.122, 0.1784, 0.5843], ["O", "4e", 0.1832, 0.629, 0.179], ["O", "4e", 0.2295, 0.1161, 0.8642], ["O", "4e", 0.3438, 0.6242, 0.6125], ["O", "4e", 0.4735, 0.5776, 0.1134], ["O", "4e", 0.5003, 0.711, 0.3646]], "relaxed_in": "r²SCAN+U (U = 2.3 eV on Co)", "starting_structure": "a measured one from the Crystallography Open Database", "slab": {"atoms": 88, "thickness_A": 15.5, "surface_cell": {"a": 7.48, "b": 9.54, "gamma": 67.9}}}, "values": {"surface_energy_J_per_m2": null, "ionisation_energy_eV": null, "electron_affinity_eV": null}, "ground_state": {"method": "r²SCAN+U", "program": "dft", "energy_above_hull_meV_per_atom": 0, "magnetic_order": "antiferromagnetic"}, "notes_on_the_results": {"notes": ["The slab, or the cell that it's set against, may not have kept the crystal's state of spins and orbitals. So its figures are unreliable, and none is given as a value."], "on_the_method": {"known_error": "None applies, since it gives no value."}}, "run_times": {"this_property": ["The learned potential PET-OMat, first guess at the structure, which DFT may not use (44 atoms): 13 s on 4 vCPUs (AMD EPYC).", "The learned potential PET-OMat, screening and relaxations of candidate slabs, 5 runs: from 3.3 min (at most 96 atoms, 1 face) to 13 min (at most 200 atoms, 7 faces) on 16 vCPUs (AMD EPYC), summing to 31 min.", "r²SCAN+U relaxation in a fixed cell, 7 runs (spin-polarised): from 2.8 min (44 atoms, 36 k-points, 6 steps) to 9.0 min (88 atoms, 6 k-points, cell with vacuum, 8 steps) on 16 vCPUs (AMD EPYC), summing to 36 min.", "r²SCAN+U single point, 8 runs (spin-polarised): from 27 s (44 atoms, 36 k-points) to 3.3 min (132 atoms, 9 k-points, cell with vacuum) on 16 vCPUs (AMD EPYC), summing to 11 min.", "r²SCAN+U single point with band energies, 3 runs (spin-polarised): from 13 s (44 atoms, 12 k-points, bands at 1 k-point) to 7.0 min (132 atoms, 9 k-points, bands at 17 k-points, cell with vacuum) on 16 vCPUs (AMD EPYC), summing to 7.6 min.", "HSE06 single point with band energies (44 atoms, 12 k-points, bands at 2 k-points, spin-polarised): 2.9 min on 16 vCPUs (AMD EPYC).", "HSE06 single point (88 atoms, 4 k-points, spin-polarised, cell with vacuum): 5.7 h on 32 vCPUs (AMD EPYC).", "Together these used 207 vCPU-hours.", "These runs were for 3 cuts of its faces together."]}}